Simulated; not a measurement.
{"material": "amorphous Al₅₅Si₄₅ oxide", "nominal_atomic_percent": {"Al": 20.18, "O": 63.3, "Si": 16.51}, "how_its_cells_were_made": "The learned potential PET-MAD-S 1.6 cooled 6 melts of about 99 atoms (starting temperature 3800 to 4000 K) at 83 to 87 K/ps, with its pressure corrected to DFT's, to 45% of their starting temperature, and then to 300 K in a few ps. VASP, in r²SCAN+rVV10 without spin, then relaxed each glass's atoms and volume at 0 K. Springs kept the hot anions from pairing. So fast a quench leaves more disorder than a real glass has, and the composition may really crystallise or unmix.", "cell": "Number 3 of 6. One cell's values scatter about the glass's.", "atoms_in_the_cell": {"Al": 20, "O": 62, "Si": 16}, "structure": {"method": "A learned potential's quench, last relaxed in r²SCAN+rVV10 by our DFT code.", "cubic_cell_side_angstrom": 10.602, "positions_angstrom": {"Al": [[3.97, 7.6, 6.55], [8.35, 8.17, 10.36], [8.74, 0.74, 10.38], [10.0, 4.01, 3.57], [4.74, 1.84, 9.9], [2.92, 5.65, 4.36], [5.71, 7.37, 4.16], [0.15, 1.16, 8.08], [1.36, 1.17, 10.54], [2.1, 5.21, 0.73], [7.39, 5.59, 2.0], [9.91, 6.67, 1.91], [6.52, 8.97, 7.87], [3.28, 7.27, 9.32], [0.78, 9.09, 9.24], [5.84, 5.97, 7.54], [6.49, 9.86, 0.27], [7.22, 10.25, 3.51], [7.89, 5.31, 5.02], [0.24, 6.42, 9.6]], "O": [[7.68, 6.15, 6.55], [5.73, 7.7, 6.89], [3.66, 9.82, 1.54], [3.44, 4.13, 4.97], [6.97, 6.22, 3.77], [2.17, 0.63, 5.62], [3.14, 1.21, 10.29], [7.28, 3.74, 4.96], [1.06, 3.87, 3.21], [0.43, 9.34, 5.12], [9.72, 4.99, 5.11], [6.08, 9.05, 4.18], [9.53, 1.81, 7.13], [3.08, 5.82, 2.6], [0.62, 4.41, 7.16], [6.78, 1.28, 3.84], [2.74, 8.77, 6.45], [1.61, 4.94, 9.51], [7.81, 0.87, 8.9], [4.94, 2.05, 8.22], [8.9, 7.8, 5.05], [6.16, 10.0, 2.01], [4.42, 1.91, 5.77], [2.63, 3.63, 1.16], [0.85, 10.15, 7.65], [2.9, 2.02, 3.39], [8.31, 7.04, 1.13], [8.89, 9.92, 3.58], [5.7, 5.82, 1.49], [4.22, 6.8, 4.97], [0.59, 6.16, 0.8], [9.13, 2.55, 3.58], [4.68, 7.84, 2.61], [9.14, 5.23, 2.62], [5.54, 10.25, 7.18], [1.77, 9.96, 10.4], [9.98, 8.13, 9.75], [3.05, 3.64, 7.55], [3.88, 8.86, 9.57], [6.93, 3.59, 2.48], [8.26, 9.82, 0.47], [5.4, 4.49, 6.73], [7.96, 3.46, 8.51], [5.59, 2.91, 0.28], [6.71, 5.77, 9.01], [1.2, 2.37, 8.84], [4.05, 10.39, 3.99], [10.37, 0.62, 9.75], [3.43, 6.44, 0.3], [10.21, 6.82, 7.0], [3.96, 6.47, 7.94], [0.98, 1.71, 1.53], [6.72, 8.57, 9.65], [9.37, 5.57, 9.28], [8.04, 1.86, 0.85], [5.19, 0.18, 10.27], [10.49, 7.87, 2.97], [1.57, 7.51, 9.0], [7.74, 4.45, 0.37], [1.52, 6.12, 5.27], [6.97, 1.77, 6.62], [8.22, 8.64, 7.5]], "Si": [[3.36, 1.1, 4.61], [4.29, 6.46, 1.72], [7.96, 4.84, 9.36], [7.02, 3.07, 0.93], [9.86, 8.78, 4.13], [8.07, 2.02, 7.77], [0.28, 5.6, 6.12], [4.73, 9.54, 2.75], [1.65, 3.86, 8.29], [8.73, 7.43, 6.61], [7.54, 2.68, 3.8], [4.11, 3.67, 6.33], [3.52, 10.12, 10.54], [5.51, 1.22, 6.99], [1.89, 2.78, 2.33], [1.57, 9.79, 6.14]]}}, "density": {"method": "The volume that VASP's r²SCAN+rVV10 gave after the learned potential's quench.", "known_error": "It was 4% from the measured density (root mean square) in 45 oxide glasses and dense films.", "g_per_cm3": 2.76}, "thermal_conductivity": {"method": "Calculated by the harmonic theory of Allen and Feldman, in r²SCAN+rVV10 without spin, by our plane-wave PAW DFT code. That relaxed the cell's atoms again at its volume, to 0.003 eV/Å, and found its force constants by perturbation theory, at 500 eV and Γ. They were interpolated to 4×4×4 wavevectors, with the long-ranged forces of the Born charges. A mode's diffusivity sums its couplings to the others by the heat flux, and we gave that sum's delta function a Gaussian's standard deviation of 1.5 meV, which is four spacings of the lower half of the modes. The modes have Bose–Einstein statistics, and the structure is frozen at every temperature. Anharmonicity, the long free paths of sound waves, any electrons' heat and a film's interfaces are left out.", "known_error": "It usually reads low, and it failed its check on films. For about 55 bulk oxide glasses at room temperature, it gave a median 0.8 of the measured value, and 0.65 to 1.1 for eight in ten. About a quarter of those were measured as diffusivities, which we multiplied by our own heat capacities. For 19 oxide and nitride films the median was 0.8 too, but that range was 0.5 to 1.6, and it predicted the changes between one laboratory's films no better than assuming none. In–Zn and In–Ga–Zn oxides read 0.45 to 0.75, and no oxide of Hf or Zr could be checked. Other temperatures are nearly unchecked, and the cold values can be much lower still, as Si₃N₄'s was at 100 K.", "at_300_k_w_per_m_k": 1.18, "along_x_y_and_z_at_300_k_w_per_m_k": [1.28, 1.17, 1.1], "by_temperature_w_per_m_k": {"100 K": 0.516, "150 K": 0.766, "200 K": 0.949, "250 K": 1.08, "300 K": 1.18, "400 K": 1.32, "500 K": 1.4, "600 K": 1.45}}, "dielectric_response": {"method": "Perturbation theory in r²SCAN+rVV10 by our DFT code, on a shifted 2×2×2 mesh, with the ions' part from the harmonic modes at Γ. One soft mode can dominate that part in a cell.", "known_error": "These weren't themselves checked against measurements. In 356 oxide cells both constants were a median 2% above those of a method in VASP, whose static constant erred by about 25% against measured oxides. That one was 1.6 to 1.8 times too high for five of nine films with much La or Zr, and only 0.4 to 0.6 of the four highest measured constants, those of Nb₂O₅, SrTa₂O₆, LaLuO₃ and a bismuth borate.", "electronic_dielectric_constant": 2.53, "static_dielectric_constant": 6.52, "mean_born_charges_e": {"Al": 2.74, "O": -1.73, "Si": 3.27}}, "run_times": ["r²SCAN+rVV10 relaxation, perturbation theory with a field and Allen–Feldman sums in our DFT code (98 atoms): 329 s on 16 vCPUs (AMD EPYC)."]}